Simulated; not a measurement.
{"formula": "Rb2ScPuSe4", "space_group": "P2/m", "property": "Bader charges", "method": {"name": "r²SCAN+rVV10, with Bader's analysis of the density", "program": "our DFT code", "known_error": "In our tests on over 100 crystals, our DFT code's and VASP's mean charges of an element differed by 0.01 e in the median, and by about 0.3 e at most, in perchlorates, where our DFT code's match a calculation with all the electrons."}, "notes": ["A Bader charge is not an oxidation state: in a salt it's usually smaller, and in an alloy it also counts how the atoms share the space.", "Our own script averages the atoms' charges, and gives any maximum of the density on a bond between two like atoms of a non-metal or metalloid to those atoms.", "The values leave out spin–orbit coupling.", "The remaining notes are on the crystal's structure and ground state.", "A partly filled 5f shell has several states in r²SCAN, and a calculation can end in one that is up to 0.1 eV per atom above the lowest, with another gap and another ranking of the magnetic orders.", "r²SCAN puts the filled 5f levels of plutonium too high and the empty ones too low, so the real gap may be much wider than r²SCAN's.", "r²SCAN+rVV10 can choose the wrong magnetic order, or give one to a crystal that really has none."], "caution": "The crystal's structure or ground state is in some doubt; see the notes after the results.", "structure": {"cell": {"a": 7.197, "b": 4.175, "c": 8.204, "beta": 106.93}, "sites": [["Rb", "1a", 0, 0, 0], ["Rb", "1e", 0.5, 0.5, 0], ["Sc", "1f", 0, 0.5, 0.5], ["Pu", "1g", 0.5, 0, 0.5], ["Se", "2m", 0.216, 0, 0.6902], ["Se", "2n", 0.2516, 0.5, 0.3039]], "relaxed_in": "r²SCAN+rVV10", "starting_structure": "a calculated one from the Alexandria database"}, "values": {"mean_charges_e": {"Rb": 0.78, "Sc": 1.83, "Pu": 1.73, "Se": -1.28}, "mean_basin_volumes_Å3": {"Rb": 28.0, "Sc": 11.4, "Pu": 21.5, "Se": 36.7}}, "ground_state": {"method": "r²SCAN+rVV10", "program": "our DFT code", "energy_above_hull_meV_per_atom": 17, "magnetic_order": "ferromagnetic"}, "notes_on_the_results": {"notes": ["The remaining notes are on the crystal's structure and ground state.", "The ground state's moments on plutonium are the spins alone, without the orbital moments that spin–orbit coupling brings. The real moments on plutonium, and their order, may be quite different, or they may vanish.", "The gap depends on the magnetic order: on the k-points of the final runs in r²SCAN+rVV10, an order with opposed spins at +1.6 meV per Pu has a gap about 0.4 eV wider than the given order's."]}, "run_times": {"this_property": ["Our DFT code, r²SCAN+rVV10 single point with Bader charges (8 atoms, 168 k-points, spin-polarised): 88 s on 16 vCPUs (Intel Xeon)."]}}